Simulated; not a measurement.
{"formula": "CsAlSiO4", "space_group": "Pna2_1", "property": "Pockels effect", "method": {"name": "r²SCAN perturbation theory for χ⁽²⁾, the Raman tensors, the Born charges and the vibrations at Γ, in a clamped cell at 0 K and at low optical frequency", "program": "The DFT code, with our own scripts for combining those by Veithen, Gonze and Ghosez's formula", "known_error": "In our tests on ten bulk crystals with gaps over 1.5 eV in r²SCAN, a main entry was typically 16% from the measured one and 0.6 to 1.3 times it, but three or four times off against films of AlN and GaN, and other entries were rougher."}, "notes": ["r is in Voigt's notation, with x, y and z along a, b and c. Symmetry gives the entries that aren't listed, and all change sign in the inverted crystal.", "Each largest value is over all polarisations of the light and directions of the field. The field's sense, which isn't given, is the one that makes r positive, and its parts' signs follow that.", "A field E changes the refractive index n by −n³rE/2.", "The remaining notes are on the crystal's structure and ground state.", "The gap in r²SCAN is typically 20 to 30% too narrow, by our tests."], "structure": {"cell": {"a": 8.936, "b": 9.446, "c": 5.436}, "sites": [["Cs", "4a", -0.0007, 0.2017, 0], ["Al", "4a", 0.1834, 0.4158, 0.4912], ["Si", "4a", 0.1899, 0.5846, 0.991], ["O", "4a", 0.0098, 0.5883, 0.9908], ["O", "4a", 0.2476, 0.2438, 0.4552], ["O", "4a", 0.2517, 0.487, 0.766], ["O", "4a", 0.2519, 0.5192, 0.2484]], "relaxed_in": "r²SCAN", "starting_structure": "a calculated one from the Materials Project"}, "values": {"largest_r_pm_per_V": 0.49, "largest_n3r_pm_per_V": 1.94, "largest_n3r_over_the_permittivity_along_the_field_pm_per_V": 0.28, "of_the_largest_r": {"light_polarised": "at θ = 41° from z and φ = 0° from x", "field": "at θ = 52° from z and φ = 0° from x", "electrons_part_pm_per_V": 0.05, "ions_part_pm_per_V": 0.44, "clamped_permittivity_along_the_field": 6.85, "vibrations_that_give_most": [{"frequency_cm-1": 72, "part_pm_per_V": 0.53, "kinetic_energy": "41% on O, 38% on Cs, 11% on Si and 11% on Al"}, {"frequency_cm-1": 75, "part_pm_per_V": 0.27, "kinetic_energy": "42% on Cs and 40% on O"}, {"frequency_cm-1": 106, "part_pm_per_V": -0.22, "kinetic_energy": "68% on O, 12% on Al and 11% on Si"}]}, "r_pm_per_V": {"r42": 0.4, "r23": 0.39, "r51": -0.39, "r33": -0.37, "r13": -0.21}, "electrons_parts_pm_per_V": {"r42": 0.18, "r23": 0.18, "r51": 0.01, "r33": -0.15, "r13": 0.01}, "ions_parts_pm_per_V": {"r42": 0.22, "r23": 0.2, "r51": -0.39, "r33": -0.22, "r13": -0.22}, "refractive_indices_for_light_polarised": {"along a": 1.585, "along b": 1.585, "along c": 1.585}}, "measured": ["Measured on CsAlSiO4 (phase not stated): refractive index 1.574 (at 589 nm).", "Measured on CsAlSiO4 (phase not stated): refractive index 1.574 (at 589 nm, optically isotropic)."], "ground_state": {"method": "r²SCAN", "program": "dft", "energy_above_hull_meV_per_atom": 0, "magnetic_order": "none"}, "notes_on_the_results": {"notes": ["The electrons' response keeps r²SCAN's own gap, which is about 5.4 eV on its k-mesh, though a mesh can miss the band edges. The cell is clamped, as above its acoustic resonances, so the part that a piezoelectric strain adds is left out.", "An assumed error of 0.06 eV/Å² in the force constants could change the largest r by about 0.12 pm/V.", "The product n³r is largest for about the same light and field as r.", "The ratio of n³r to the clamped permittivity along the field is largest for about the same light and field as r."]}, "run_times": {"this_property": ["r²SCAN DFPT Raman tensors and χ⁽²⁾ with their ground state (28 atoms, 12 k-points, 36-point k-mesh for the density and further k-points of its own for the field's response): 2.6 min on 16 vCPUs (Intel Xeon).", "r²SCAN DFPT Γ-point phonons, permittivity and Born charges with their ground state (28 atoms, 24 k-points, further k-points of its own for the field's response): 80 s on 16 vCPUs (Intel Xeon).", "Together these used 64 vCPU-minutes."]}}